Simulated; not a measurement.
{"formula": "Zr2AgSn", "space_group": "P4/mmm", "property": "Bader charges", "method": {"name": "r²SCAN, with Bader's analysis of the density", "program": "our DFT code", "known_error": "In our tests on over 100 crystals, our DFT code's and VASP's mean charges of an element differed by 0.01 e in the median, and by about 0.3 e at most, in perchlorates, where our DFT code's match a calculation with all the electrons."}, "notes": ["A Bader charge is not an oxidation state: in a salt it's usually smaller, and in an alloy it also counts how the atoms share the space.", "Our own script averages the atoms' charges, and gives any maximum of the density on a bond between two like atoms of a non-metal or metalloid to those atoms.", "Electrons between the atoms, as in an electride, count as an atom's unless the density has a maximum there.", "The values leave out spin–orbit coupling."], "structure": {"cell": {"a": 4.432, "c": 4.269}, "sites": [["Zr", "2e", 0, 0.5, 0.5], ["Ag", "1a", 0, 0, 0], ["Sn", "1c", 0.5, 0.5, 0]], "relaxed_in": "r²SCAN", "starting_structure": "a calculated one from the Alexandria database"}, "values": {"mean_charges_e": {"Zr": 1.02, "Ag": -0.98, "Sn": -1.06}, "mean_basin_volumes_Å3": {"Zr": 17.4, "Ag": 22.5, "Sn": 26.6}}, "ground_state": {"method": "r²SCAN", "program": "our DFT code", "energy_above_hull_meV_per_atom": 126, "magnetic_order": "none"}, "run_times": {"this_property": ["Our DFT code, r²SCAN single point with Bader charges (4 atoms, 2,420 k-points): 19 s on 4 vCPUs (AMD EPYC)."]}}